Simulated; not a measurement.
{"film": "amorphous Si₃N₄", "gas": "Ne", "method": "Plane-wave PAW DFT in VASP 6.6.1, at Γ, in fixed periodic cells with one neutral molecule or atom of the gas. The learned potential PET-MAD-S 1.6, with D3, proposed the sites and paths, and chose the optimiser's steps. Any structure here was then relaxed on r²SCAN+rVV10's own forces, with a cutoff of 400 eV and VASP's standard PAW datasets for most non-metals. Those settings also gave the vibrations, and leave multiple bonds such as N₂'s about 1% too long. Energies are single points at those structures, with more accurate datasets and a cutoff of 600 eV, in r²SCAN+rVV10, rev-vdW-DF2, PBE0-D3(BJ) and r²SCAN. The last lacks long-range dispersion, and any of them may prefer another site or path than the first's. Spin is assumed to be absent. Energies have no zero-point or thermal term, unless they say so.", "cells": "The film is modelled by 6 periodic cells, with no surface, which were chosen from 32 for a low energy, a wide gap and few dangling bonds. First learned NEP potentials quenched them from the melt at a median of about 20 K/ps and a chosen density, with springs against gas molecules, and the learned PET-MAD-S 1.6 annealed those. r²SCAN, in an earlier build of our DFT code, then aged each by keeping whichever of over 100 local disturbances lowered it, and r²SCAN+rVV10 relaxed it to zero stress. This case tried 5 of them, with their atoms relaxed again in VASP.", "check_against_measurements": "This case has no verdict of its own. r²SCAN+rVV10's medians, with zero-point energy, were compared with measurements by marks that were set beforehand. For He, Ne, H₂, O₂, Ar and N₂ in plain, melt-quenched amorphous SiO₂ they're 0.07 eV from silica glass's heats of solution on average, and five bind too strongly. That passes the mark of 0.1 eV, but is 64% of their mean size, so it shows little more than that they're small. SiO₂ of ordinary density that was built by bond switching does the same.", "known_errors": "These are in r²SCAN+rVV10, with percentages of the values' mean size. A case's cells scatter by 0.12 eV (33%) on average, as a standard deviation, so a median of five is itself rough. In cells of 22 films, nearly all of light elements, eight k-points, relaxing at the final settings, or single points in a second code (our DFT code) each moved the value by at most 0.006 eV (under 2%) on average, as did eight copies of the cell with one molecule, in the learned potential. A harder search from another seed found a site more than 0.05 eV lower in 1 of 30 cells, by 0.38 eV (57% of that one).", "film_alone": {"atoms_in_a_cell": {"N": 64, "Si": 48}, "density_g_per_cm3": 3.08, "median_gap_at_Γ_eV": {"r²SCAN+rVV10": 3.24, "rev-vdW-DF2": 2.81, "PBE0-D3(BJ)": 4.89, "r²SCAN": 3.26}}, "definitions": "A cell's energy of solution is that of moving one molecule or atom from the vacuum to the lowest site found in that cell, and is negative where it binds. The gas has to stay whole, with no new covalent bond, though it may bind to a metal's ion, and H₂O, NH₃, HF and H₂ to any cation. The potential relaxed it from dozens of starts in each cell, and r²SCAN+rVV10 from the lowest few of those. A real film also has rare sites that cells so small lack, which could hold the first of a gas more tightly. The gas's vibrations are harmonic, with the film held. One whose force constant is negative or under 0.05 eV/Å² is listed as soft, and is raised to that wherever it's used. The film's strain energy is that of its atoms as they stand, with the gas taken away, minus the relaxed film's. Two of the film's atoms count as bonded up to 0.33 Å beyond their covalent radii's sum, but not a metal to a metal, Si or Ge, nor two cations that only share an edge. A bond is listed as broken or made only if their distance also changes by more than 0.5 Å.", "cells_with_a_value": 5, "median_energy_of_solution_eV": {"r²SCAN+rVV10": 0.13, "rev-vdW-DF2": 0.29, "PBE0-D3(BJ)": 0.27, "r²SCAN": 0.28}, "methods_with_dispersion_agree": {"on_the_sign": true, "spread_eV": 0.16, "as_a_percent_of_r²SCAN+rVV10's": 123}, "r²SCAN+rVV10's_median_with_the_gas's_zero-point_energy_eV": 0.16, "by_cell": {"cell 1": {"energy_above_the_free_gas_eV": {"r²SCAN+rVV10": 0.05, "rev-vdW-DF2": 0.2, "PBE0-D3(BJ)": 0.19, "r²SCAN": 0.2}, "r²SCAN+rVV10": {"zero-point_energy_above_the_free_gas's_eV": 0.03, "gas's_wavenumbers_per_cm": [90, 170, 200], "nearest_contacts_Å": "Ne···N 2.72, Ne···N 2.74, Ne···Si 2.78, Ne···N 2.82, Ne···N 2.84, Ne···N 2.85", "gas's_Bader_charge": -0.04, "from_its_centre_to_the_untouched_film's_nearest_atom_Å": 2.7, "film's_largest_move_Å": "N 0.03", "film's_strain_energy_eV": 0.01, "film's_bonds_changed": "none", "film's_atoms_within_4_Å_of_that_centre": "N -1.09 2.22 -1.14; N -1.33 -2.16 -1.03; Si -2.26 1.61 -0.13; N 0.81 2.30 1.43; N 0.09 -2.38 1.55; N 1.91 1.81 -1.11; N 2.50 -1.29 0.51; N 1.13 -0.15 2.74; Si 1.58 -1.63 1.99; N -3.04 0.04 -0.45; Si -0.19 -3.07 0.00; N -0.08 0.77 -3.07; Si -2.71 -1.69 -0.07; Si 1.51 1.34 -2.73; N -2.58 -1.53 1.64; Si 1.84 1.39 2.52; Si 1.57 3.05 0.06; Si -0.70 2.58 2.30; N -2.14 2.45 1.37; Si -1.40 1.86 -2.83; Si -1.35 -2.38 2.54; N 1.29 -3.41 -0.81; Si 2.75 -2.40 -0.79; Si -0.11 -0.01 3.88; N -1.06 1.39 3.50"}}, "cell 2": {"energy_above_the_free_gas_eV": {"r²SCAN+rVV10": 0.53, "rev-vdW-DF2": 0.71, "PBE0-D3(BJ)": 0.67, "r²SCAN": 0.68}, "r²SCAN+rVV10": {"zero-point_energy_above_the_free_gas's_eV": 0.04, "gas's_wavenumbers_per_cm": [150, 210, 290], "nearest_contacts_Å": "Ne···N 2.45, Ne···N 2.63, Ne···N 2.64, Ne···N 2.66, Ne···Si 2.66, Ne···Si 2.75", "gas's_Bader_charge": -0.06, "from_its_centre_to_the_untouched_film's_nearest_atom_Å": 2.35, "film's_largest_move_Å": "N 0.11", "film's_strain_energy_eV": 0.06, "film's_bonds_changed": "none", "film's_atoms_within_4_Å_of_that_centre": "N -1.98 0.67 1.29; N 1.58 -1.91 -0.90; N 2.32 0.46 -1.19; N -1.35 -1.26 -1.92; Si 2.31 1.29 0.26; Si 0.25 -1.85 -2.03; N -0.01 1.53 -2.32; Si -1.76 -0.91 1.96; N 2.15 0.34 1.76; N -0.20 -0.89 2.67; N 1.18 2.59 0.03; Si 1.39 0.63 -2.58; N -1.89 -2.19 0.78; Si 0.82 0.50 2.87; N 0.16 2.02 2.48; Si -2.52 -1.98 -0.84; Si 0.35 2.99 -1.45; Si 3.03 -1.06 -1.06; Si -3.30 0.73 0.20; Si -1.59 2.04 2.33; N 0.93 -0.89 -3.32; Si 1.07 3.24 1.64; Si 3.13 -1.06 1.91; N -1.22 3.54 -1.01; N -3.77 -0.85 -0.49; Si 0.48 -2.41 3.06; N -3.38 1.77 -1.09"}}, "cell 3": {"energy_above_the_free_gas_eV": {"r²SCAN+rVV10": 0.13, "rev-vdW-DF2": 0.29, "PBE0-D3(BJ)": 0.27, "r²SCAN": 0.28}, "r²SCAN+rVV10": {"zero-point_energy_above_the_free_gas's_eV": 0.03, "gas's_wavenumbers_per_cm": [90, 180, 220], "nearest_contacts_Å": "Ne···N 2.63, Ne···N 2.67, Ne···N 2.73, Ne···Si 2.79, Ne···N 2.87, Ne···N 2.91", "gas's_Bader_charge": -0.05, "from_its_centre_to_the_untouched_film's_nearest_atom_Å": 2.59, "film's_largest_move_Å": "N 0.05", "film's_strain_energy_eV": 0.02, "film's_bonds_changed": "none", "film's_atoms_within_4_Å_of_that_centre": "N -0.61 -1.10 -2.31; N -0.74 -0.91 2.40; N 0.89 2.58 0.06; Si 0.58 0.07 -2.73; N 1.54 -2.15 1.11; N 1.93 0.73 -2.05; Si 0.18 0.58 2.86; Si 2.25 1.73 0.76; N -2.24 -1.98 -0.28; Si -0.58 2.83 0.93; N -0.82 1.84 2.31; N -1.89 2.44 -0.20; N 1.83 0.98 2.29; Si 0.24 -2.31 2.08; N -3.04 0.22 1.00; N 3.26 0.50 0.06; Si -3.30 -0.78 -0.42; N -0.75 1.30 -3.18; Si -2.50 -0.68 2.38; Si -1.88 -0.18 -2.99; Si -1.66 2.62 -1.91; Si 3.44 0.05 -1.57; N -3.24 0.16 -2.00; Si -0.08 -2.73 -2.67; Si -3.22 1.91 0.79; Si -1.68 -3.47 -0.34; N 1.52 -2.91 -2.22"}}, "cell 4": {"energy_above_the_free_gas_eV": {"r²SCAN+rVV10": 0.07, "rev-vdW-DF2": 0.21, "PBE0-D3(BJ)": 0.21, "r²SCAN": 0.22}, "r²SCAN+rVV10": {"zero-point_energy_above_the_free_gas's_eV": 0.03, "gas's_wavenumbers_per_cm": [140, 140, 190], "nearest_contacts_Å": "Ne···N 2.72, Ne···N 2.77, Ne···N 2.80, Ne···N 2.80, Ne···N 2.87, Ne···Si 2.94", "gas's_Bader_charge": -0.05, "from_its_centre_to_the_untouched_film's_nearest_atom_Å": 2.69, "film's_largest_move_Å": "N 0.06", "film's_strain_energy_eV": 0.01, "film's_bonds_changed": "none", "film's_atoms_within_4_Å_of_that_centre": "N -2.37 0.99 0.91; N 1.48 1.89 -1.37; N 0.02 -2.43 -1.38; N 1.21 -0.41 2.49; N 2.39 -1.58 0.11; Si 1.63 -1.83 1.62; N -1.89 -0.74 -2.15; Si -1.41 2.42 1.00; Si 1.65 -2.09 -1.37; N -0.06 2.26 2.04; N -0.94 3.00 -0.51; Si 0.06 0.83 3.08; Si -0.02 2.55 -1.94; Si -0.70 -3.15 -0.01; N -2.23 -2.33 0.15; N 1.87 -0.89 -2.55; N 0.31 -2.99 1.41; Si 2.47 0.73 -2.21; Si -0.70 -1.78 -2.83; Si -2.18 0.79 -2.80; Si -3.07 -1.58 -1.20; Si -2.84 0.10 2.41; N 3.11 1.93 0.84; Si 2.28 3.00 -0.25; N -0.85 1.82 -3.20; Si -3.60 1.13 -0.38; N -1.46 0.01 3.52"}}, "cell 5": {"energy_above_the_free_gas_eV": {"r²SCAN+rVV10": 0.27, "rev-vdW-DF2": 0.43, "PBE0-D3(BJ)": 0.38, "r²SCAN": 0.41}, "r²SCAN+rVV10": {"zero-point_energy_above_the_free_gas's_eV": 0.03, "gas's_wavenumbers_per_cm": [90, 180, 240], "nearest_contacts_Å": "Ne···N 2.50, Ne···N 2.62, Ne···N 2.66, Ne···N 2.82, Ne···Si 2.86, Ne···N 2.87", "gas's_Bader_charge": -0.05, "from_its_centre_to_the_untouched_film's_nearest_atom_Å": 2.43, "film's_largest_move_Å": "N 0.08", "film's_strain_energy_eV": 0.04, "film's_bonds_changed": "none", "film's_atoms_within_4_Å_of_that_centre": "N 1.52 -0.25 -1.97; N -2.17 1.45 -0.20; N -0.37 -0.66 2.55; N 1.47 -1.98 1.37; Si -2.83 -0.18 -0.39; N -0.91 -2.65 0.65; Si -1.24 2.45 0.95; Si -1.64 -1.70 1.84; N 0.35 2.42 1.80; N 2.35 1.92 -0.35; Si 2.01 1.91 1.39; Si 2.90 0.41 -1.19; Si 1.55 -0.94 2.69; N -2.91 -0.69 1.30; N -2.40 -1.72 -1.37; N 2.49 0.48 2.32; Si 0.98 0.76 -3.23; Si 2.59 -2.37 0.17; Si 1.48 -1.93 -2.54; N -0.64 0.25 -3.58; N 3.52 -0.97 -0.29; Si 0.40 -3.34 1.49; Si -1.55 -3.23 -0.84; N 1.90 -3.08 -1.28"}}}, "run_times": ["r²SCAN+rVV10 relaxation and vibrations of the free gas, in VASP (1 atoms): 50 s on 16 vCPUs (AMD EPYC).", "single points in r²SCAN+rVV10, then rev-vdW-DF2, then r²SCAN, then PBE0-D3(BJ), in VASP, 16 runs (1 to 113 atoms): 209 to 1,457 s each on 16 vCPUs (AMD EPYC, Intel Xeon).", "r²SCAN+rVV10 relaxation of the film alone, in VASP, 9 runs (112 atoms): 123 to 423 s each on 16 vCPUs (AMD EPYC).", "the search for sites and paths with the learned potential PET-MAD-S 1.6, 5 runs (113 atoms): 1,368 to 3,457 s each on 16 vCPUs (AMD EPYC, Intel Xeon).", "r²SCAN+rVV10 relaxation of the gas at a site, in VASP, 10 runs (113 atoms): 133 to 403 s each on 16 vCPUs (AMD EPYC, Intel Xeon).", "r²SCAN+rVV10 search for the saddle at a top, in VASP, 37 runs (113 atoms): 229 to 2,810 s each on 16 vCPUs (AMD EPYC, Intel Xeon).", "r²SCAN+rVV10 relaxations from both sides of the highest top, in VASP, 5 runs (113 atoms): 827 to 1,496 s each on 16 vCPUs (AMD EPYC, Intel Xeon).", "single points in r²SCAN+rVV10, in VASP, 10 runs (112 atoms): 138 to 255 s each on 16 vCPUs (AMD EPYC, Intel Xeon).", "r²SCAN+rVV10 vibrations of the gas in the held film, in VASP, 10 runs (113 atoms): 259 to 574 s each on 16 vCPUs (AMD EPYC, Intel Xeon)."]}